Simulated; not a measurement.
{"formula": "Sr2PtAu", "space_group": "P4/mmm", "property": "Mössbauer parameters", "of": {"nucleus": "197Au"}, "method": {"name": "r²SCAN", "program": "dft", "known_error": "Those of linear gold(I) were 11 to 38% too small, and those of square-planar gold(III) up to 1.9 mm/s off, most of all where the measured one is near zero."}, "notes": ["Spin–orbit coupling is left out, which can move the gradients at and beside Pt and Au. In our tests it moved some heavy elements' by next to nothing, and Bi's in Bi₂Se₃ by over half.", "The line was fitted to shifts from −1.47 to +2.45 mm/s, so one outside that range may be further off."], "caution": "The crystal's structure or ground state is in some doubt; see the notes after the results.", "structure": {"cell": {"a": 3.73, "c": 7.489}, "sites": [["Sr", "2g", 0, 0, 0.2366], ["Pt", "1c", 0.5, 0.5, 0], ["Au", "1d", 0.5, 0.5, 0.5]], "relaxed_in": "r²SCAN", "starting_structure": "a calculated one from the Open Quantum Materials Database"}, "values": {"sites": {"Au": {"isomer_shift_mm_per_s": null, "quadrupole_splitting_mm_per_s": 0.3, "Vzz_1e21_V_per_m2": 2.81, "asymmetry": 0, "Vzz_axis": "along c"}}}, "ground_state": {"method": "r²SCAN", "program": "dft", "energy_above_hull_meV_per_atom": 70, "magnetic_order": "none"}, "notes_on_the_results": {"notes": ["The parameters are for atoms at rest. Velocities are for the γ ray of 77.3 keV. The splitting has the sign of eQVzz, for the ground level's tabulated quadrupole moment Q of +547 mb (Stone, IAEA, INDC(NDS)-0833, 2021).", "At Au the isomer shift comes out as +7.11 mm/s.", "By Löwdin's projections in the DFT code, Au's d orbitals hold 9.72 electrons, and dxy + dx²−y² − (dxz + dyz)/2 − dz² is 0.00, with z along the axis of Vzz. These counts move charge from anions to cations, so they compare only between sites with like neighbours, and to about 0.03 electron. A positive imbalance makes Vzz more positive, but uneven p orbitals, which aren't counted, often outweigh it.", "The isomer shift is against a source in Pt, from the density at the nucleus by a straight line that is fitted to the measured shifts of 12 sites. It misses those by nearly a fifth of their range, so the shift isn't given as a value.", "The remaining notes are on the crystal's structure and ground state.", "The crystal lies 70 meV per atom above another structure of this formula, one from Alexandria in space group P2_1/m."]}, "run_times": {"this_property": ["r²SCAN single point with electric field gradients (4 atoms, 9,702 k-points): 65 s on 4 vCPUs (Intel Xeon).", "r²SCAN single point with electric field gradients on a coarser k-mesh as a check (4 atoms, 3,872 k-points): 63 s on 4 vCPUs (Intel Xeon).", "r²SCAN single point (4 atoms, 1,944 k-points): 23 s on 4 vCPUs (Intel Xeon).", "Together these used 10 vCPU-minutes."]}}